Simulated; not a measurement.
{"formula": "HfPt6In", "space_group": "P4/mmm", "property": "Bader charges", "method": {"name": "r²SCAN, with Bader's analysis of the density", "program": "our DFT code", "known_error": "In our tests on over 100 crystals, our DFT code's and VASP's mean charges of an element differed by 0.01 e in the median, and by about 0.3 e at most, in perchlorates, where our DFT code's match a calculation with all the electrons."}, "notes": ["Sites are numbered by element in the order of the structure's list, and are given only where an element's atoms differ by 0.05 e or more.", "A Bader charge is not an oxidation state: in a salt it's usually smaller, and in an alloy it also counts how the atoms share the space.", "Our own script averages the atoms' charges, and gives any maximum of the density on a bond between two like atoms of a non-metal or metalloid to those atoms.", "Electrons between the atoms, as in an electride, count as an atom's unless the density has a maximum there.", "The values leave out spin–orbit coupling."], "structure": {"cell": {"a": 4.011, "c": 8.017}, "sites": [["Hf", "1a", 0, 0, 0], ["Pt", "1c", 0.5, 0.5, 0], ["Pt", "1d", 0.5, 0.5, 0.5], ["Pt", "4i", 0, 0.5, 0.2446], ["In", "1b", 0, 0, 0.5]], "relaxed_in": "r²SCAN", "starting_structure": "a calculated one from the Alexandria database"}, "values": {"mean_charges_e": {"Hf": 2.01, "Pt": -0.52, "In": 1.1}, "charges_of_unlike_sites_e": {"Pt1": -0.57, "Pt2": -0.45, "Pt3": -0.52}, "mean_basin_volumes_Å3": {"Hf": 11.2, "Pt": 17.5, "In": 13.1}}, "ground_state": {"method": "r²SCAN", "program": "our DFT code", "energy_above_hull_meV_per_atom": 0, "magnetic_order": "none"}, "run_times": {"this_property": ["Our DFT code, r²SCAN single point with Bader charges (8 atoms, 648 k-points): 16 s on 4 vCPUs (AMD EPYC)."]}}